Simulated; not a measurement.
{"formula": "KIO4", "space_group": "I4_1/a", "property": "relaxed structure and ground state", "method": {"name": "PBE+D3", "program": "dft", "in_general": "The crystal is relaxed with density functional theory in a plane-wave PAW code, using PBE+D3, with spin. That is PBE, a GGA functional, with the D3(BJ) correction for dispersion forces. DFT starts from a learned potential's guess (PET-MAD or PET-OMat) where that lies near the starting structure, and from the starting structure too where the guess goes far. A few collinear magnetic orders are tried wherever a moment survives, and the relaxation keeps the starting symmetry unless such an order lowers it. All this is at 0 K, for perfectly ordered crystals, without zero-point energy, spin–orbit coupling or a Hubbard U."}, "structure": {"origin_choice": 2, "cell": {"a": 5.772, "c": 12.644}, "sites": [["K", "4a", 0, 0.25, 0.125], ["I", "4b", 0, 0.25, 0.625], ["O", "16f", 0.1325, 0.0286, 0.7043]], "relaxed_in": "PBE+D3", "starting_structure": "a calculated one from the Materials Project", "before_relaxation": {"space_group": "I4_1/a", "origin_choice": 2, "cell": {"a": 5.732, "c": 12.448}, "sites": [["K", "4a", 0, 0.25, 0.125], ["I", "4b", 0, 0.25, 0.625], ["O", "16f", 0.1337, 0.0309, 0.7048]]}}, "values": {"volume_Å3_per_atom": 17.55, "density_g_per_cm3": 3.63, "formation_energy_eV_per_atom": -0.748, "band_gap_eV": 2.38, "least_direct_gap_eV": 2.4, "magnetic_order": "none"}, "notes_on_the_results": {"notes": ["Relaxed KIO₄: space group I4_1/a, 12 atoms in the primitive cell, 17.55 Å³ per atom, 3.63 g/cm³", "Neighbours: K has 8 O (4 at 2.80 and 4 at 2.84 Å) [KO₈ triangular dodecahedron]. I has 4 O at 1.80 Å [IO₄ tetrahedron]. O has 1 I at 1.80 Å and 2 K at 2.80 and 2.84 Å.", "Formation energy: −0.748 eV per atom, from bcc K (space group Im-3m), solid I₂ (space group Cmce) and O₂ molecules.", "Magnetism: no moments survive from a start with parallel spins.", "Band gap (PBE+D3): 2.38 eV, indirect, from a point near k = (0.15, 0.18, 0) to Γ. At their nearest, the two edges' k-points lie 0.25 Å⁻¹ apart. The least direct gap is 2.40 eV, at Γ. Here k is in the reciprocal axes of the conventional cell."]}, "run_times": {"this_calculation": ["PBE+D3 single point, 2 runs (12 atoms): 5 s (200 k-points) and 16 s (4×4×4 k-mesh, spin-polarised) on 4 vCPUs (Intel Xeon).", "PBE+D3 relaxation (12 atoms, 4×4×4 k-mesh, 5 steps): 21 s on 4 vCPUs (Intel Xeon).", "PBE+D3 single point with band energies, 2 runs (12 atoms, 4×4×4 k-mesh): 5 s (bands at 13 k-points) and 11 s (bands at 63 k-points) on 4 vCPUs (Intel Xeon).", "s-dftd3, D3 dispersion energies at several volumes (12 atoms): 1 s on 4 vCPUs (AMD EPYC).", "Together these used 3.9 vCPU-minutes."]}}